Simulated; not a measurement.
{"layers_of": "SiCl", "formula": "SiCl", "series": "Only the coverage changes.", "face": "IrSi(011)", "about": "Part of a network of reactions for the thermal atomic layer deposition of IrSi on itself. The slab was cut from the crystal at rev-vdW-DF2's lattice (a = 5.556, b = 3.295, c = 6.265 Å), and is 7.4 Å thick, with its lowest 50% of atoms held and Si outermost. In rev-vdW-DF2 it had the lowest surface energy, by only 1 to 3%, of 38 endings of 9 low-index faces that aren't polar, each in its smallest cell, at chemical potentials midway between those of the film's equilibria with its two neighbouring solids. In rev-vdW-DF2's tests of this slab with Cl, CO and an adatom, a finer k-mesh than the energies' moved an energy of adsorption by up to 0.03 eV (1.6%), and more held layers by 0.07 eV (4.1%), where the percentages are of those energies' mean size.", "method": "Plane-wave PAW DFT in our DFT code. rev-vdW-DF2 made the structures and vibrations, from starts that learned potentials proposed, and r²SCAN+rVV10, optB88-vdW and RPBE are single points on those structures. optB88-vdW is close kin to rev-vdW-DF2, so their agreement shows little. RPBE has no dispersion, so it binds large fragments too weakly, to the slab and to each other. A star marks what is adsorbed. Energies are electronic, with no zero-point energy unless they say so. PET-MAD ran with D3 dispersion. The slab is Ir48Si48, with its lowest 48 atoms held, in a cell of 1.57 nm² by 25 Å, with a dipole correction. Its k-mesh is 2×2 shifted for structures and 2×2 shifted for energies, which are extrapolated from a Gaussian smearing of 0.2 eV. Each energy had a search for lower electronic states. rev-vdW-DF2's also tested for a magnet, and the other methods have spin only where it found one. Each layer is the lowest that was found with every copy whole and touching the slab, and with no atom of the slab over about 1.8 Å from its site. It has to repeat with the cell, so an order that doesn't fit is missed. Copies may not come within bonding distance, of about 1.25 single bonds, except by metal, Si or B atoms, or as bare P. Nothing here tests a layer against breaking up, or against a compound of the film.", "known_errors": ["Against 9 binding energies of H, O and small molecules on Ru, Rh and Ir, derived from measurements, the mean absolute error was 0.33 eV (29% of the mean size) in rev-vdW-DF2, 0.49 (43%) in r²SCAN+rVV10, 0.33 (29%) in optB88-vdW and 0.29 (25%) in RPBE. In rev-vdW-DF2, all of them were too strong. RPBE's error is mostly that of NH₃ and two alkanes, which it binds too weakly or not at all. In rev-vdW-DF2, 7 differences between them of over 0.2 eV (0.61 on average) were 25% off, and 100% had the right sign. So rev-vdW-DF2 missed our pass mark (0.2 eV and 25%, with differences under 50% off and 85% right in sign). Trends between faces are barely tested. No measured case had a halogen, a precursor or a large ligand, or was on Mo or a compound.", "Against the 7 densest layers seen in vacuum on Ru and Rh, the mean absolute error was 0.10 of a layer (17% of the mean size) in rev-vdW-DF2, 0.14 (23%) in r²SCAN+rVV10, 0.10 (17%) in optB88-vdW and 0.08 (14%) in RPBE. Ours end where one more molecule binds by under 30 kT, partly at assumed temperatures, and Cl's and Br's were 56% and 31% too dense in rev-vdW-DF2, though slow sticking may limit the measured ones. Against 2 measured falls of binding with coverage on Ru, the mean absolute error was 0.18 eV (41% of the mean size) in rev-vdW-DF2, 0.15 (34%) in r²SCAN+rVV10, 0.18 (40%) in optB88-vdW and 0.07 (16%) in RPBE. So rev-vdW-DF2 met our pass mark (20% in the layers, and 0.2 eV and 50% in the falls). No measured case was of a large ligand, or on Mo or a compound.", "For 42 random fragments and faces, a search twice as long from another seed differed by 0.010 eV a copy on average over 216 counts (4% of their mean change with coverage), and 0.24 at worst, where no atom of the slab had moved by over 0.8 Å. Where one had, it was 0.037 eV a copy on average over 69 counts (11% of their mean change with coverage), and 0.23 at worst.", "In 54 random cases with no spin in the narrower cells, VASP's r²SCAN+rVV10 gave the changes in a copy's mean energy with coverage within 0.011 eV of this program's on average (2.4% of their mean size), and 0.05 eV at worst."], "search": "At each count the learned potential PET-MAD began 64 to 128 relaxations, of ordered and random arrangements and of changes to the lowest. Another learned potential also ranked the lowest, with short anneals. DFT relaxed up to 5 of each count, and a lower one may exist.", "reaction": "SiH4(g) + HCl(g) → SiCl* + 2.5 H2(g)", "how_to_read": "A further copy's energy is the mean for those added since the row before. Structures have z from the clean slab's highest atom. Only the last listed copy vibrates, with everything else still, and it needn't be a typical one.", "clean_face_in_rev-vdW-DF2": {"sides_Å": [[13.18, 0.0], [-5.57, 11.94]], "repeats_of_its_smallest_cell": 4, "work_function_eV": 4.95, "highest_atoms_Å": "Si 3.93 8.14 -1.54; Si -0.75 11.13 -1.54; Si 8.62 5.16 -1.54; Si 0.13 2.17 -1.54; Si 5.28 11.49 -1.54; Si 6.16 2.53 -1.54; Si -3.21 8.50 -1.54; Si 1.47 5.52 -1.54; Ir 6.87 0.32 -0.82; Ir 2.18 3.30 -0.82; Ir 5.99 9.27 -0.82; Ir -2.50 6.29 -0.82; Ir 1.63 7.85 -0.82; Ir -3.06 10.84 -0.82; Ir 6.31 4.87 -0.82; Ir 11.00 1.88 -0.82; Ir 7.51 11.87 -0.60; Ir 8.39 2.92 -0.60; Ir -0.98 8.88 -0.60; Ir 3.71 5.90 -0.60; Ir 3.34 10.33 -0.60; Ir 4.22 1.38 -0.60; Ir 8.02 7.35 -0.60; Ir -0.47 4.36 -0.60; Si 1.00 10.04 0.00; Si 1.89 1.09 0.00; Si 5.69 7.06 0.00; Si 10.38 4.07 0.00; Si 9.12 0.68 0.00; Si 4.43 3.66 0.00; Si 8.24 9.63 0.00; Si -0.25 6.65 0.00"}, "layers": [{"copies": 1, "per_nm²": 0.6, "each_further_copy_eV": {"rev-vdW-DF2": -1.89, "r²SCAN+rVV10": -1.96, "optB88-vdW": -1.8, "RPBE": -1.48, "range": "0.48 eV, 27% of their mean size (0.16 eV without RPBE)", "signs": "agree"}, "in_rev-vdW-DF2": {"copies_by_their_bonds": {"Si to 3 Ir and 2 Si": 1}, "bonds_to_the_slab_Å": {"Si–Ir": "2.40 to 2.54", "Si–Si": "2.58 to 2.65"}, "mean_bader_charge_e": 0.6, "work_function_eV": 5.0, "largest_move_of_a_slab_atom_Å": 0.24, "the_last_copy's_wavenumbers_cm-1": "61 68 171 210 250 546", "structure_Å": "Si 8.19 5.17 0.86; Cl 8.19 5.06 2.93"}}, {"copies": 4, "per_nm²": 2.5, "each_further_copy_eV": {"rev-vdW-DF2": -2.24, "r²SCAN+rVV10": -2.4, "optB88-vdW": -2.14, "RPBE": -1.69, "range": "0.71 eV, 34% of their mean size (0.26 eV without RPBE)", "signs": "agree"}, "mean_of_all_copies_eV": {"rev-vdW-DF2": -2.16, "r²SCAN+rVV10": -2.29, "optB88-vdW": -2.06, "RPBE": -1.64}, "in_rev-vdW-DF2": {"copies_by_their_bonds": {"Si to 2 Ir and 1 Si": 4}, "bonds_to_the_slab_Å": {"Si–Ir": "2.36 to 2.42", "Si–Si": "2.65 to 2.90"}, "to_the_nearest_other_copy_Å": "2.39 to 2.40", "contacts_of_bonding_length_between_copies": {"Si–Si": 2}, "mean_bader_charge_e": 0.54, "work_function_eV": 5.12, "largest_move_of_a_slab_atom_Å": 0.34, "the_last_copy's_wavenumbers_cm-1": "62 77 200 249 345 558", "structure_Å": "Si 3.15 7.23 1.24; Cl 2.70 6.52 3.13; Si 7.73 4.26 1.24; Cl 7.10 3.54 3.08; Si 4.59 9.15 1.20; Cl 5.27 9.86 3.02; Si 9.14 6.18 1.28; Cl 9.63 6.96 3.14"}}, {"copies": 6, "per_nm²": 3.8, "each_further_copy_eV": {"rev-vdW-DF2": -2.08, "r²SCAN+rVV10": -2.17, "optB88-vdW": -2.03, "RPBE": -1.49, "range": "0.68 eV, 35% of their mean size (0.14 eV without RPBE)", "signs": "agree"}, "mean_of_all_copies_eV": {"rev-vdW-DF2": -2.13, "r²SCAN+rVV10": -2.25, "optB88-vdW": -2.05, "RPBE": -1.59}, "in_rev-vdW-DF2": {"copies_by_their_bonds": {"Si to 2 Ir and 1 Si": 6}, "bonds_to_the_slab_Å": {"Si–Ir": "2.35 to 2.42", "Si–Si": "2.63 to 2.92"}, "to_the_nearest_other_copy_Å": "2.36 to 2.40", "contacts_of_bonding_length_between_copies": {"Si–Si": 3}, "mean_bader_charge_e": 0.53, "work_function_eV": 5.15, "largest_move_of_a_slab_atom_Å": 0.31, "the_last_copy's_wavenumbers_cm-1": "56 102 205 247 353 563", "structure_Å": "Si -1.56 10.21 1.22; Cl -2.04 9.69 3.15; Si 3.11 7.25 1.25; Cl 2.58 6.55 3.13; Si 7.68 4.27 1.21; Cl 6.90 3.85 3.08; Si 5.47 0.15 1.25; Cl 6.15 0.56 3.15; Si 4.54 9.18 1.27; Cl 5.16 9.86 3.12; Si 9.12 6.14 1.32; Cl 9.60 6.66 3.25"}}, {"copies": 8, "per_nm²": 5.1, "each_further_copy_eV": {"rev-vdW-DF2": -2.01, "r²SCAN+rVV10": -2.05, "optB88-vdW": -1.97, "RPBE": -1.38, "range": "0.67 eV, 36% of their mean size (0.08 eV without RPBE)", "signs": "agree"}, "mean_of_all_copies_eV": {"rev-vdW-DF2": -2.1, "r²SCAN+rVV10": -2.2, "optB88-vdW": -2.03, "RPBE": -1.53}, "in_rev-vdW-DF2": {"copies_by_their_bonds": {"Si to 2 Ir and 1 Si": 8}, "bonds_to_the_slab_Å": {"Si–Ir": "2.37 to 2.42", "Si–Si": "2.71 to 2.81"}, "to_the_nearest_other_copy_Å": "2.38", "contacts_of_bonding_length_between_copies": {"Si–Si": 4}, "mean_bader_charge_e": 0.52, "work_function_eV": 5.19, "largest_move_of_a_slab_atom_Å": 0.28, "the_last_copy's_wavenumbers_cm-1": "60 101 203 252 335 560", "structure_Å": "Si -1.61 10.29 1.22; Cl -2.29 9.82 3.12; Si 3.07 7.30 1.22; Cl 2.40 6.83 3.12; Si 7.76 4.31 1.22; Cl 7.08 3.85 3.12; Si 12.45 1.33 1.22; Cl 11.77 0.86 3.12; Si 5.43 0.21 1.33; Cl 6.12 0.57 3.24; Si 4.55 9.16 1.33; Cl 5.24 9.53 3.24; Si 9.23 6.18 1.33; Cl 9.92 6.54 3.24; Si 0.74 3.19 1.33; Cl 1.43 3.55 3.24"}}, {"copies": 9, "per_nm²": 5.7, "each_further_copy_eV": {"rev-vdW-DF2": -1.28, "r²SCAN+rVV10": -1.39, "optB88-vdW": -1.13, "RPBE": -0.28, "range": "1.11 eV, 109% of their mean size (0.26 eV without RPBE)", "signs": "agree"}, "mean_of_all_copies_eV": {"rev-vdW-DF2": -2.01, "r²SCAN+rVV10": -2.11, "optB88-vdW": -1.93, "RPBE": -1.39}, "in_rev-vdW-DF2": {"copies_by_their_bonds": {"Si to 2 Ir and 1 Si": 6, "Cl to 1 Si; Si to 1 Ir and 1 Si": 1, "Si to 1 Ir and 1 Si": 1, "Si to 2 Ir": 1}, "bonds_to_the_slab_Å": {"Cl–Si": "2.49", "Si–Ir": "2.35 to 2.45", "Si–Si": "2.31 to 2.88"}, "to_the_nearest_other_copy_Å": "2.30 to 2.45", "contacts_of_bonding_length_between_copies": {"Si–Si": 5}, "mean_bader_charge_e": 0.42, "work_function_eV": 5.21, "largest_move_of_a_slab_atom_Å": 0.44, "the_last_copy_is_bonded": "Si to 2 Ir and 1 Si", "the_last_copy's_wavenumbers_cm-1": "62 105 203 267 358 556", "structure_Å": "Si -1.63 10.15 1.18; Cl -2.11 9.50 3.08; Si 10.80 1.24 1.52; Cl 10.42 3.19 2.55; Si 0.68 3.08 1.26; Cl 1.39 3.62 3.13; Si 4.48 9.19 1.25; Cl 5.04 9.88 3.12; Si -0.13 0.79 1.59; Cl 0.66 -0.19 3.26; Si 3.08 7.26 1.26; Cl 2.52 6.82 3.20; Si 5.38 0.11 1.31; Cl 6.12 0.38 3.23; Si 7.54 4.21 1.15; Cl 6.56 3.74 2.92; Si 8.95 6.10 1.38; Cl 9.38 6.55 3.35"}}, {"copies": 10, "per_nm²": 6.4, "each_further_copy_eV": {"rev-vdW-DF2": -1.04, "r²SCAN+rVV10": -1.13, "optB88-vdW": -0.98, "RPBE": -0.17, "range": "0.96 eV, 116% of their mean size (0.15 eV without RPBE)", "signs": "agree"}, "mean_of_all_copies_eV": {"rev-vdW-DF2": -1.91, "r²SCAN+rVV10": -2.01, "optB88-vdW": -1.84, "RPBE": -1.27}, "in_rev-vdW-DF2": {"copies_by_their_bonds": {"Si to 2 Ir and 1 Si": 6, "Si to 1 Ir and 1 Si": 4}, "bonds_to_the_slab_Å": {"Si–Ir": "2.36 to 2.53", "Si–Si": "2.29 to 2.85"}, "to_the_nearest_other_copy_Å": "2.30 to 2.48", "contacts_of_bonding_length_between_copies": {"Si–Si": 6}, "mean_bader_charge_e": 0.38, "work_function_eV": 5.32, "largest_move_of_a_slab_atom_Å": 0.35, "the_last_copy_is_bonded": "Si to 1 Ir and 1 Si", "the_last_copy's_wavenumbers_cm-1": "57 126 158 210 412 475", "structure_Å": "Si 7.84 4.29 1.24; Cl 7.07 3.75 3.08; Si 9.59 6.01 1.52; Cl 10.96 5.78 3.11; Si 10.72 1.15 1.57; Cl 10.32 2.51 3.09; Si 5.37 0.11 1.27; Cl 6.01 0.50 3.19; Si 0.64 3.01 1.29; Cl 1.34 3.54 3.16; Si -0.20 0.70 1.58; Cl 0.65 -0.26 3.22; Si 4.40 9.24 1.24; Cl 4.65 10.15 3.09; Si 3.03 7.29 1.27; Cl 2.41 6.81 3.18; Si -1.64 10.14 1.18; Cl -2.06 9.43 3.08; Si 8.25 7.86 1.77; Cl 6.58 7.37 2.98"}}, {"copies": 12, "per_nm²": 7.6, "each_further_copy_eV": {"rev-vdW-DF2": -0.69, "r²SCAN+rVV10": -0.74, "optB88-vdW": -0.62, "RPBE": 0.06, "range": "0.80 eV, 152% of their mean size (0.12 eV without RPBE)", "signs": "differ, but only by RPBE's"}, "mean_of_all_copies_eV": {"rev-vdW-DF2": -1.71, "r²SCAN+rVV10": -1.8, "optB88-vdW": -1.63, "RPBE": -1.05}, "in_rev-vdW-DF2": {"copies_by_their_bonds": {"Si to 2 Ir and 1 Si": 6, "Si to 1 Ir and 1 Si": 4, "Cl to 1 Si; Si to 1 Ir and 1 Si": 2}, "bonds_to_the_slab_Å": {"Cl–Si": "2.48", "Si–Ir": "2.36 to 2.70", "Si–Si": "2.32 to 2.87"}, "to_the_nearest_other_copy_Å": "2.25 to 2.63", "contacts_of_bonding_length_between_copies": {"Si–Si": 10}, "mean_bader_charge_e": 0.31, "work_function_eV": 5.09, "largest_move_of_a_slab_atom_Å": 0.33, "the_last_copy_is_bonded": "Si to 1 Ir and 1 Si", "the_last_copy's_wavenumbers_cm-1": "81 101 168 244 355 546", "structure_Å": "Si -1.64 10.21 1.23; Cl -1.86 9.51 3.16; Si 5.21 0.26 1.24; Cl 5.33 1.04 3.14; Si 2.22 9.69 2.12; Cl 2.14 10.48 4.03; Si 9.01 6.23 1.24; Cl 9.13 7.01 3.14; Si 3.97 6.44 1.67; Cl 4.77 5.55 3.35; Si 0.83 3.07 1.31; Cl 1.84 3.48 3.09; Si 4.63 9.04 1.31; Cl 5.65 9.45 3.09; Si 11.34 1.54 1.63; Cl 9.59 0.72 2.63; Si 7.73 4.24 1.23; Cl 7.51 3.54 3.16; Si 1.97 7.51 1.63; Cl 0.22 6.69 2.63; Si 0.17 0.47 1.67; Cl 0.97 -0.42 3.35; Si 11.59 3.72 2.12; Cl 11.51 4.51 4.03"}}, {"copies": 14, "per_nm²": 8.9, "each_further_copy_eV": {"rev-vdW-DF2": -0.8, "r²SCAN+rVV10": -0.58, "optB88-vdW": -0.8, "RPBE": 0.17, "range": "0.97 eV, 165% of their mean size (0.22 eV without RPBE)", "signs": "differ, but only by RPBE's"}, "mean_of_all_copies_eV": {"rev-vdW-DF2": -1.58, "r²SCAN+rVV10": -1.63, "optB88-vdW": -1.51, "RPBE": -0.88}, "in_rev-vdW-DF2": {"copies_by_their_bonds": {"Si to 2 Ir and 1 Si": 4, "Si to 1 Ir and 1 Si": 4, "Si to 1 Si": 2, "Si to 1 Ir": 1, "Si to 2 Ir and 2 Si": 1, "Si to 2 Si": 1, "Cl to 1 Si; Si to 2 Ir": 1}, "bonds_to_the_slab_Å": {"Cl–Si": "2.28", "Si–Ir": "2.32 to 2.85", "Si–Si": "2.34 to 2.93"}, "to_the_nearest_other_copy_Å": "2.28 to 2.46", "contacts_of_bonding_length_between_copies": {"Cl–Si": 1, "Si–Si": 11}, "mean_bader_charge_e": 0.24, "work_function_eV": 5.59, "largest_move_of_a_slab_atom_Å": 0.59, "the_last_copy_is_bonded": "Si to 1 Si", "the_last_copy's_wavenumbers_cm-1": "83 113 168 278 356 503", "structure_Å": "Si -2.69 9.29 1.17; Cl -2.61 10.22 3.03; Si 4.29 9.50 1.54; Cl 3.47 10.18 3.37; Si 2.25 1.56 2.63; Cl 1.90 0.90 4.56; Si 1.87 6.68 1.47; Cl 0.95 7.36 3.24; Si 7.11 3.67 1.29; Cl 7.67 4.70 2.97; Si 11.48 0.65 1.19; Cl 11.71 1.89 2.83; Si 4.15 7.10 1.88; Cl 4.67 6.26 3.70; Si 1.17 4.48 0.99; Cl 1.26 3.57 3.06; Si 6.50 10.31 1.79; Cl 7.02 10.72 3.77; Si 9.17 7.30 1.47; Cl 8.09 7.70 3.25; Si -2.32 5.64 1.93; Cl -2.01 5.25 3.96; Si 5.79 0.61 1.27; Cl 5.98 -1.43 2.26; Si 7.86 1.43 1.97; Cl 8.46 1.62 3.94; Si 4.47 2.27 2.38; Cl 5.08 2.79 4.31"}}, {"copies": 16, "per_nm²": 10.2, "each_further_copy_eV": {"rev-vdW-DF2": -0.5, "r²SCAN+rVV10": -0.55, "optB88-vdW": -0.43, "RPBE": 0.36, "range": "0.91 eV, 198% of their mean size (0.12 eV without RPBE)", "signs": "differ, but only by RPBE's"}, "mean_of_all_copies_eV": {"rev-vdW-DF2": -1.44, "r²SCAN+rVV10": -1.49, "optB88-vdW": -1.38, "RPBE": -0.72}, "in_rev-vdW-DF2": {"copies_by_their_bonds": {"Si to 1 Si": 8, "Si to 2 Ir": 4, "Si to 2 Ir and 1 Si": 4}, "bonds_to_the_slab_Å": {"Si–Ir": "2.34 to 2.45", "Si–Si": "2.34 to 2.83"}, "to_the_nearest_other_copy_Å": "2.18 to 2.40", "contacts_of_bonding_length_between_copies": {"Si–Si": 12, "Cl–Si": 4}, "mean_bader_charge_e": 0.22, "work_function_eV": 5.17, "largest_move_of_a_slab_atom_Å": 0.37, "the_last_copy_is_bonded": "Si to 2 Ir and 1 Si", "the_last_copy's_wavenumbers_cm-1": "108 155 267 299 317 353", "structure_Å": "Si -4.09 12.25 2.49; Cl -2.90 12.61 4.14; Si 9.97 3.29 2.48; Cl 11.15 3.65 4.14; Si 5.29 6.28 2.48; Cl 6.47 6.64 4.14; Si 0.60 9.26 2.49; Cl 1.78 9.62 4.14; Si 1.22 4.19 1.03; Cl 1.35 3.48 2.99; Si 9.71 7.17 1.03; Cl 9.84 6.47 2.99; Si 5.02 10.16 1.03; Cl 5.15 9.45 2.99; Si 5.91 1.20 1.03; Cl 6.04 0.50 2.99; Si 4.89 4.00 2.38; Cl 4.60 3.38 4.34; Si 0.20 6.98 2.38; Cl -0.09 6.37 4.34; Si 8.69 9.97 2.38; Cl 8.40 9.35 4.34; Si 9.58 1.01 2.38; Cl 9.29 0.40 4.34; Si 6.83 3.41 1.23; Cl 8.01 3.82 3.27; Si 2.14 6.39 1.23; Cl 3.32 6.81 3.27; Si -2.55 9.38 1.23; Cl -1.36 9.79 3.27; Si 11.51 0.42 1.23; Cl 12.69 0.84 3.27"}}, {"copies": 17, "per_nm²": 10.8, "mean_of_all_copies_eV": {"rev-vdW-DF2": -1.27, "r²SCAN+rVV10": -1.3, "optB88-vdW": -1.2, "RPBE": -0.52}, "in_rev-vdW-DF2": {"copies_by_their_bonds": {"Si to 1 Si": 7, "Si to 2 Ir and 1 Si": 6, "Si to 2 Ir": 3, "Si to 1 Ir and 2 Si": 1}, "bonds_to_the_slab_Å": {"Si–Ir": "2.33 to 2.98", "Si–Si": "2.31 to 2.91"}, "to_the_nearest_other_copy_Å": "2.20 to 2.52", "contacts_of_bonding_length_between_copies": {"Si–Si": 17, "Cl–Si": 3}, "mean_bader_charge_e": 0.24, "work_function_eV": 5.43, "largest_move_of_a_slab_atom_Å": 1.01, "the_last_copy_is_bonded": "Si to 1 Si", "the_last_copy's_wavenumbers_cm-1": "122 146 159 277 317 493", "structure_Å": "Si 5.19 10.25 1.10; Cl 3.81 9.94 2.93; Si 7.03 10.10 2.59; Cl 6.68 10.13 4.63; Si -1.47 4.02 2.40; Cl -2.01 3.96 4.42; Si 7.43 1.21 1.72; Cl 7.59 1.99 3.73; Si 1.85 10.81 2.38; Cl 1.27 10.81 4.38; Si 0.77 3.32 1.41; Cl 2.12 3.62 3.08; Si -3.95 10.96 2.30; Cl -3.17 10.60 4.20; Si 6.99 3.78 1.33; Cl 8.43 4.93 2.62; Si 0.01 5.82 2.32; Cl 0.35 6.38 4.30; Si 5.20 0.43 1.30; Cl 4.20 1.07 3.09; Si 5.00 3.93 2.50; Cl 4.91 3.80 4.59; Si 9.19 6.55 1.19; Cl 9.64 7.64 2.88; Si -1.15 10.08 1.34; Cl -0.75 8.91 2.99; Si 5.16 6.28 2.39; Cl 6.24 7.01 4.00; Si 2.09 6.27 1.11; Cl 3.17 6.94 3.07; Si 11.50 0.58 1.30; Cl 10.41 1.16 3.04; Si 0.36 1.04 2.41; Cl 0.30 1.38 4.47"}}], "denser_layers": "The search stopped once further copies bound over 3.5 eV more weakly than a lone one on PET-MAD. The last rows may lie past any real saturation.", "lower_structures": ["In rev-vdW-DF2, with 14 in the cell, a start in which a copy broke up ended 0.43 eV a cell lower, so that layer is at best metastable.", "In rev-vdW-DF2, with 17 in the cell, a start in which a copy broke up ended 1.33 eV a cell lower, so that layer is at best metastable."], "whether_the_methods_agree_on_further_copies": {"margin_eV": 0.05, "on_each_member's_sign": {"agree": 6, "disagree": 3}, "on_each_pair's_order": {"agree": 32, "disagree": 2, "too_close_to_tell": 2}}, "doubts": ["Some of these results are doubtful; see the notes after them."], "notes_on_the_results": {"doubts": ["With 17 in the cell, atoms of the slab move by up to 1.0 Å, which the listed structures don't show. So those energies include a lifting of atoms or a rebuilding of the face, which wasn't searched for itself. They can lie several eV a cell above the lowest, so no further copy's energy is listed between such a row and the next."]}, "run_times": ["a search for a fragment's layers with the learned potential PET-MAD (136 atoms): 4,112 s on 16 vCPUs (AMD EPYC).", "anneals by molecular dynamics, and relaxations with a learned potential, and not DFT, 10 runs (98 to 130 atoms): 85 to 137 s each on one shared H100.", "relaxations with a learned potential, and not DFT, 10 runs (98 to 130 atoms): 1 to 2 s each on one shared H100.", "rev-vdW-DF2 relaxation of a slab in our DFT code, 41 runs (96 to 130 atoms): 55 to 396 s each on 16 vCPUs (AMD EPYC, Intel Xeon).", "rev-vdW-DF2 single point on a slab in our DFT code, with a search for lower electronic states, 12 runs (96 to 130 atoms): 29 to 492 s each on 16 vCPUs (AMD EPYC).", "r²SCAN+rVV10 single point on a slab in our DFT code, with a search for lower electronic states, 11 runs (96 to 130 atoms): 116 to 280 s each on 16 vCPUs (AMD EPYC).", "optB88-vdW single point on a slab in our DFT code, with a search for lower electronic states, 11 runs (96 to 130 atoms): 31 to 117 s each on 16 vCPUs (AMD EPYC, Intel Xeon).", "RPBE single point on a slab in our DFT code, with a search for lower electronic states, 11 runs (96 to 130 atoms): 21 to 62 s each on 16 vCPUs (AMD EPYC).", "rev-vdW-DF2 force constants of an adsorbate by finite differences in our DFT code, 10 runs (98 to 130 atoms): 296 to 430 s each on 16 vCPUs (AMD EPYC)."]}